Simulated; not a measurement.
{"formula": "Pb2CrUO6", "space_group": "C2/m", "property": "effective masses", "method": {"name": "r²SCAN+U without spin–orbit coupling or phonons, as the bare bands' conductivity masses, averaged over each edge's carriers at 300 K", "program": "The DFT code and BoltzTraP2 26.3.1"}, "notes": ["A carrier's mass is the harmonic mean over directions.", "The distance to the next band is the least at one k-point, among the states within 0.1 eV of the edge.", "The masses are averaged over magnetic domains.", "The moments are held in their order, which a real crystal may have lost at 300 K. Another order, even of nearly the same energy, can halve or double a heavy mass.", "Values are capped at 50 mₑ. A heavier mass is only rough, and the interpolation's noise can make it far too light.", "These masses can depend strongly on the U, and with the same U two codes differed by a quarter in one of our tests. Real carriers in such a crystal may hop as small polarons, which are left out.", "In reality an actinide's 5f bands are much changed by spin–orbit coupling and by correlation, which are left out, so the figures for any edge that is made of them are only a rough guide.", "The remaining notes are on the crystal's structure and ground state.", "The ground state's moments on uranium are the spins alone, without the orbital moments that spin–orbit coupling brings. The real moments on uranium, and their order, may be quite different, or they may vanish.", "In our tests on oxides, the gap in r²SCAN with a U missed measured ones by 0.5 eV on average, and was about as often too wide as too narrow.", "With spin–orbit coupling a gap in r²SCAN+U is usually too narrow, so it needn't be nearer the real one than the gap without.", "r²SCAN+U can choose the wrong magnetic order, or give one to a crystal that really has none."], "caution": "Some of these results are doubtful; see the notes after them.", "structure": {"cell": {"a": 9.882, "b": 5.793, "c": 5.889, "beta": 125.18}, "sites": [["Pb", "4i", 0.2546, 0, 0.7782], ["Cr", "2a", 0, 0, 0], ["U", "2d", 0, 0.5, 0.5], ["O", "4i", 0.2427, 0, 0.3045], ["O", "8j", 0.0416, 0.2419, 0.8031]], "relaxed_in": "r²SCAN+U (U = 1 eV on Cr and 1 eV on uranium)", "starting_structure": "a calculated one from the Alexandria database"}, "values": {"electron_mass_mₑ": 0.35, "electron_masses_by_direction_mₑ": {"at 2° from the normal to the bc plane": 0.23, "along b": 0.42, "at 2° from c": 0.53}, "electron_density_of_states_mass_mₑ": 0.36, "effective_density_of_conduction_states_at_300_K_per_cm3": 5.4e+18, "distance_to_the_next_conduction_band_of_its_spin_eV": 0.64, "hole_mass_mₑ": 19, "hole_masses_by_direction_mₑ": {"at 2° from a": 13, "along b": 16, "at 2° from the normal to the ab plane": "over 50"}, "hole_density_of_states_mass_mₑ": 11, "effective_density_of_valence_states_at_300_K_per_cm3": 9.7e+20, "distance_to_the_next_valence_band_of_its_spin_eV": 0.06}, "ground_state": {"method": "r²SCAN+U", "program": "dft", "energy_above_hull_meV_per_atom": 32, "magnetic_order": "antiferromagnetic"}, "notes_on_the_results": {"notes": ["Holes: 12.9 mₑ at 2° from a, 16.5 along b and 50 at 2° from the normal to the ab plane, with a harmonic mean of 19.0. Their density-of-states mass, with all bands and valleys, is 11.4 mₑ. At the edge's own wavevector, the next band of its spin lies 0.60 eV lower. Among the states within 0.1 eV of the edge, that vertical distance falls to about 0.06 eV.", "The magnetic cell is twice as large as the crystal's primitive cell. That folds the bands, so the next band can be the same one, brought from another wavevector."], "on_the_method": {"known_error": "We have no test on magnets or on bands as narrow as its holes', whose masses depend strongly on the functional and the U, and whose real carriers often hop as small polarons."}}, "run_times": {"this_property": ["r²SCAN+U single point with band energies, 5 runs (20 atoms, 150 k-points, spin-polarised): from 45 s (bands at 98 k-points) to 88 s (bands at 297 k-points) on 16 vCPUs (AMD EPYC), summing to 5.7 min.", "BoltzTraP2, band interpolation and Boltzmann transport (20 atoms, 14 bands, 608 irreducible k-points): 13 s on 4 vCPUs (AMD EPYC).", "Together these used 92 vCPU-minutes."]}}